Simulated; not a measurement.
{"formula": "LaYSi", "space_group": "P4/nmm", "property": "Bader charges", "method": {"name": "r²SCAN, with Bader's analysis of the density", "program": "our DFT code", "known_error": "In our tests on over 100 crystals, our DFT code's and VASP's mean charges of an element differed by 0.01 e in the median, and by about 0.3 e at most, in perchlorates, where our DFT code's match a calculation with all the electrons."}, "notes": ["A Bader charge is not an oxidation state: in a salt it's usually smaller, and in an alloy it also counts how the atoms share the space.", "Our own script averages the atoms' charges, and gives any maximum of the density on a bond between two like atoms of a non-metal or metalloid to those atoms.", "Electrons between the atoms, as in an electride, count as an atom's unless the density has a maximum there.", "The remaining notes are on the crystal's structure and ground state.", "r²SCAN can give a metal moments that are too large, or that the real one lacks, and can choose the wrong order."], "caution": "The crystal's structure or ground state is in some doubt; see the notes after the results.", "structure": {"origin_choice": 2, "cell": {"a": 4.552, "c": 8.198}, "sites": [["La", "2c", 0.25, 0.25, 0.3647], ["Y", "2a", 0.75, 0.25, 0], ["Si", "2c", 0.25, 0.25, 0.7564]], "relaxed_in": "r²SCAN", "starting_structure": "a calculated one from the Alexandria database"}, "values": {"mean_charges_e": {"La": 1.17, "Y": 1.17, "Si": -2.33}, "mean_basin_volumes_Å3": {"La": 28.3, "Y": 19.3, "Si": 37.4}}, "ground_state": {"method": "r²SCAN", "program": "our DFT code", "energy_above_hull_meV_per_atom": 47, "magnetic_order": "ferromagnetic"}, "notes_on_the_results": {"notes": ["The remaining notes are on the crystal's structure and ground state.", "Another structure of this formula, one built by analogy with a form of LaScSi, in space group I4/mmm, lies 12 meV per atom below the crystal."]}, "run_times": {"this_property": ["Our DFT code, r²SCAN single point with Bader charges (6 atoms, 512 k-points, spin-polarised): 53 s on 4 vCPUs (Intel Xeon)."]}}